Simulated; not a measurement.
{"formula": "Si2Te2I", "space_group": "P-1", "property": "electric field gradients and quadrupole couplings", "method": {"name": "r²SCAN+rVV10", "program": "dft", "known_error": "In our tests on 74 crystals, 83 quadrupole couplings of various elements lay typically 10% from the measured ones, and within 25% four times in five, though small ones can be far off."}, "notes": ["The gradients are for atoms at rest. Vzz is the tensor's principal value of largest size. A coupling is the size of eQVzz/h, for the isotope's tabulated quadrupole moment Q (Stone, IAEA, INDC(NDS)-0833, 2021). A site's number counts its element's sites in the structure's order.", "Spin–orbit coupling is left out, which can move the gradients at and beside Te and I. In our tests it moved some heavy elements' by next to nothing, and Bi's in Bi₂Se₃ by over half.", "The remaining notes are on the crystal's structure and ground state.", "The gap in r²SCAN+rVV10 is typically 20 to 30% too narrow, by our tests."], "caution": "Some of these results are doubtful; see the notes after them.", "values": {"sites": {"Si1": {"Vzz_1e21_V_per_m2": -2.51, "asymmetry": 0.14}, "Si2": {"Vzz_1e21_V_per_m2": -4.2, "asymmetry": 0.98}, "Te1": {"Vzz_1e21_V_per_m2": -57.9, "asymmetry": 0.26}, "Te2": {"Vzz_1e21_V_per_m2": -57.8, "asymmetry": 0.44}, "I": {"Vzz_1e21_V_per_m2": 70.0, "asymmetry": 0.09, "Vzz_axis": "towards a neighbouring Si", "isotope": "127I", "quadrupole_coupling_size_MHz": 1165, "highest_NQR_line_MHz": 349}}}, "structure": {"cell": {"a": 6.863, "b": 7.451, "c": 7.976, "alpha": 103.97, "beta": 89.78, "gamma": 115.48}, "sites": [["Si", "2i", 0.0275, 0.226, 0.0437], ["Si", "2i", 0.3429, 0.5212, 0.038], ["Te", "2i", 0.0918, 0.0396, 0.2464], ["Te", "2i", 0.2618, 0.6816, 0.8222], ["I", "2i", 0.4273, 0.7249, 0.3459]], "relaxed_in": "r²SCAN+rVV10", "starting_structure": "a calculated one from the Alexandria database"}, "ground_state": {"method": "r²SCAN+rVV10", "program": "dft", "energy_above_hull_meV_per_atom": 37, "magnetic_order": "none"}, "notes_on_the_results": {"notes": ["By Löwdin's projections, I's p orbital along the axis of Vzz holds 1.37 electrons, and the two across it 1.91 each on average. These counts move charge from anions to cations, so they compare only between sites with like neighbours, and to about 0.03 electron. In our tests such counts followed large changes of a gradient, but not always those of about 10%.", "Where the asymmetry is near 1, Vzz's sign and axis say little."]}, "run_times": {"this_property": ["r²SCAN+rVV10 single point with electric field gradients (10 atoms, 120 k-points): 14 s on 16 vCPUs (Intel Xeon).", "r²SCAN+rVV10 single point (10 atoms, 120 k-points): 23 s on 16 vCPUs (Intel Xeon).", "Together these used 9.9 vCPU-minutes."]}}